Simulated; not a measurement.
{"formula": "Mg3(BO3)F3", "space_group": "P6_3/m", "property": "band gap", "method": {"name": "HSE06, without phonons or spin–orbit coupling, but for the values that name the coupling", "program": "dft"}, "notes": ["HSE06's band edges were sought on its k-mesh, at points where the ground state's bands lie at or near their edges, and where its own levels pointed to a narrower gap. So a place that symmetry doesn't fix is usually taken from those bands, and is only rough.", "Coordinates of k are in the reciprocal axes of the conventional cell."], "values": {"band_gap_eV": 7.59, "gap_type": "indirect, but nearly direct", "valence_top_at": "near k = (0, 0, 0.26)", "conduction_bottom_at": "Γ", "least_direct_gap_eV": 7.61, "least_direct_gap_at": "Γ", "band_gap_with_spin_orbit_eV": 7.59}, "structure": {"cell": {"a": 8.806, "c": 3.088}, "sites": [["Mg", "6h", 0.367, 0.0299, 0.25], ["B", "2c", "1/3", "2/3", 0.25], ["O", "6h", 0.1545, 0.6042, 0.25], ["F", "6h", 0.3, 0.2101, 0.25]], "relaxed_in": "r²SCAN", "starting_structure": "a calculated one from the Materials Project"}, "ground_state": {"method": "r²SCAN", "program": "dft", "energy_above_hull_meV_per_atom": 0, "band_gap_eV": 6.42, "magnetic_order": "none"}, "notes_on_the_results": {"notes": ["Spin–orbit coupling doesn't change the gap in r²SCAN on this structure, and so is taken not to change HSE06's."], "on_the_method": {"known_error": "In our tests on 19 crystals other than halides to which it gave over 6 eV, HSE06 missed the measured gap, mostly an edge of absorption, by 0.65 eV on average, and was usually too narrow."}}, "run_times": {"this_property": ["HSE06 single point with band energies (20 atoms, 54 k-points, bands at 3 k-points): 19 s on 16 vCPUs (AMD EPYC).", "r²SCAN+SOC single point with band energies (20 atoms, 72 k-points, with a search for the band edges over many further k-points): 12 s on 16 vCPUs (AMD EPYC).", "Together these used 8.3 vCPU-minutes.", "Of these, the runs added for a study of the band edges with spin–orbit coupling (methods run: r²SCAN+SOC) used 3.2 vCPU-minutes.", "A calculation may also rest on runs that weren't added for it."]}}